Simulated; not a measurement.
{"material": "amorphous Hf₇₆Mg₁₉La₅ oxide", "nominal_atomic_percent": {"Hf": 27.29, "La": 1.8, "Mg": 6.82, "O": 64.09}, "how_its_cells_were_made": "The learned potential PET-MAD-S 1.6 cooled 6 melts of about 102 atoms (starting temperature 4200 to 4400 K) at 93 to 97 K/ps, with its pressure corrected to DFT's, to 45% of their starting temperature, and then to 300 K in a few ps. VASP, in r²SCAN+rVV10 without spin, then relaxed each glass's atoms and volume at 0 K. Springs kept the hot anions from pairing. So fast a quench leaves more disorder than a real glass has, and the composition may really crystallise or unmix.", "cell": "Number 5 of 6. One cell's values scatter about the glass's.", "atoms_in_the_cell": {"Hf": 28, "La": 2, "Mg": 7, "O": 66}, "structure": {"method": "A learned potential's quench, last relaxed in r²SCAN+rVV10 by our DFT code.", "cubic_cell_side_angstrom": 10.767, "positions_angstrom": {"Hf": [[0.16, 0.31, 0.88], [7.79, 4.65, 4.17], [2.39, 2.93, 0.87], [1.17, 5.36, 8.32], [4.38, 10.46, 4.87], [2.14, 8.81, 3.07], [10.47, 2.65, 3.55], [5.83, 1.05, 10.42], [8.7, 0.34, 8.79], [9.76, 7.75, 3.0], [1.32, 6.78, 0.59], [5.12, 4.83, 5.72], [0.28, 10.55, 5.4], [8.07, 5.79, 0.82], [0.56, 2.09, 8.78], [3.85, 7.34, 8.65], [4.36, 5.42, 0.63], [5.05, 2.25, 2.82], [8.46, 2.38, 0.9], [3.69, 2.68, 8.75], [2.55, 2.81, 5.69], [3.21, 10.31, 0.24], [6.28, 2.02, 7.18], [5.98, 7.8, 6.41], [9.43, 8.22, 10.28], [7.77, 10.64, 4.48], [9.47, 7.91, 6.67], [2.44, 5.48, 3.31]], "La": [[8.33, 4.79, 8.22], [5.92, 7.77, 2.78]], "Mg": [[1.14, 8.92, 8.66], [8.16, 10.02, 1.51], [6.32, 8.34, 10.07], [0.05, 5.24, 5.53], [9.14, 2.13, 6.26], [2.3, 8.2, 6.03], [4.6, 10.16, 8.0]], "O": [[4.13, 9.24, 3.17], [3.04, 9.2, 9.13], [3.76, 6.56, 2.15], [9.56, 1.06, 4.54], [8.15, 6.6, 9.74], [4.83, 0.71, 6.59], [1.03, 1.77, 4.94], [6.05, 0.54, 3.47], [6.63, 0.29, 8.51], [9.05, 9.65, 5.75], [6.26, 9.3, 5.09], [0.58, 9.01, 6.79], [2.69, 6.08, 9.89], [3.78, 1.68, 4.33], [9.36, 3.84, 5.21], [4.37, 3.28, 6.92], [10.62, 10.04, 9.78], [0.85, 4.32, 3.91], [4.1, 8.87, 6.39], [2.52, 7.14, 4.46], [7.6, 8.24, 0.75], [10.33, 0.89, 7.37], [0.99, 7.09, 2.6], [6.88, 4.04, 6.36], [5.65, 8.48, 8.29], [1.79, 4.91, 1.24], [8.12, 9.06, 3.18], [6.19, 5.53, 1.42], [4.8, 6.21, 7.15], [7.41, 1.34, 5.74], [9.93, 6.68, 1.03], [0.19, 9.29, 3.79], [5.23, 9.88, 0.21], [1.89, 3.55, 9.49], [3.45, 4.46, 4.76], [8.72, 3.52, 2.66], [1.74, 1.15, 10.41], [4.05, 0.79, 9.37], [6.08, 6.35, 4.75], [5.07, 6.85, 10.21], [10.44, 3.82, 8.42], [9.88, 1.68, 10.21], [7.8, 0.42, 10.72], [0.35, 7.29, 9.6], [10.02, 9.21, 1.26], [10.29, 6.11, 7.34], [3.99, 1.35, 1.18], [1.6, 4.41, 6.64], [1.83, 10.56, 1.87], [7.73, 6.97, 6.85], [2.21, 1.86, 7.49], [8.22, 2.25, 8.03], [9.92, 6.96, 4.88], [4.05, 3.66, 10.51], [6.49, 2.26, 1.21], [2.39, 8.45, 0.84], [8.74, 9.02, 8.49], [3.66, 3.75, 2.29], [8.21, 6.24, 2.95], [2.3, 10.03, 4.9], [2.16, 7.0, 7.58], [0.66, 2.33, 1.8], [5.77, 2.68, 9.08], [6.07, 3.7, 3.9], [9.3, 0.91, 2.04], [8.44, 4.11, 10.66]]}}, "density": {"method": "The volume that VASP's r²SCAN+rVV10 gave after the learned potential's quench.", "known_error": "It was 4% from the measured density (root mean square) in 45 oxide glasses and dense films.", "g_per_cm3": 8.65}, "thermal_conductivity": {"method": "Calculated by the harmonic theory of Allen and Feldman, in r²SCAN+rVV10 without spin, by our plane-wave PAW DFT code. That relaxed the cell's atoms again at its volume, to 0.003 eV/Å, and found its force constants by perturbation theory, at 500 eV and Γ. They were interpolated to 4×4×4 wavevectors, with the long-ranged forces of the Born charges. A mode's diffusivity sums its couplings to the others by the heat flux, and we gave that sum's delta function a Gaussian's standard deviation of 1.1 meV, which is four spacings of the lower half of the modes. The modes have Bose–Einstein statistics, and the structure is frozen at every temperature. Anharmonicity, the long free paths of sound waves, any electrons' heat and a film's interfaces are left out.", "known_error": "It usually reads low, and it failed its check on films. For about 55 bulk oxide glasses at room temperature, it gave a median 0.8 of the measured value, and 0.65 to 1.1 for eight in ten. About a quarter of those were measured as diffusivities, which we multiplied by our own heat capacities. For 19 oxide and nitride films the median was 0.8 too, but that range was 0.5 to 1.6, and it predicted the changes between one laboratory's films no better than assuming none. In–Zn and In–Ga–Zn oxides read 0.45 to 0.75, and no oxide of Hf or Zr could be checked. Other temperatures are nearly unchecked, and the cold values can be much lower still, as Si₃N₄'s was at 100 K.", "at_300_k_w_per_m_k": 0.873, "along_x_y_and_z_at_300_k_w_per_m_k": [0.92, 0.876, 0.824], "by_temperature_w_per_m_k": {"100 K": 0.418, "150 K": 0.588, "200 K": 0.716, "250 K": 0.808, "300 K": 0.873, "400 K": 0.954, "500 K": 0.998, "600 K": 1.02}}, "dielectric_response": {"method": "Perturbation theory in r²SCAN+rVV10 by our DFT code, on a shifted 2×2×2 mesh, with the ions' part from the harmonic modes at Γ. One soft mode can dominate that part in a cell.", "known_error": "These weren't themselves checked against measurements. In 356 oxide cells both constants were a median 2% above those of a method in VASP, whose static constant erred by about 25% against measured oxides. That one was 1.6 to 1.8 times too high for five of nine films with much La or Zr, and only 0.4 to 0.6 of the four highest measured constants, those of Nb₂O₅, SrTa₂O₆, LaLuO₃ and a bismuth borate.", "electronic_dielectric_constant": 4.25, "static_dielectric_constant": 20.0, "mean_born_charges_e": {"Hf": 4.95, "La": 4.39, "Mg": 2.1, "O": -2.46}}, "run_times": ["r²SCAN+rVV10 relaxation, perturbation theory with a field and Allen–Feldman sums in our DFT code (103 atoms): 1,081 s on 16 vCPUs (AMD EPYC)."]}